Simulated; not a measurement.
{"formula": "SrNiGa3", "space_group": "Cmcm", "property": "electric field gradients and quadrupole couplings", "method": {"name": "r²SCAN", "program": "our DFT code", "known_error": "In our tests on 74 crystals, 83 quadrupole couplings of various elements lay typically 10% from the measured ones, and within 25% four times in five, though small ones can be far off."}, "notes": ["The gradients are for atoms at rest. Vzz is the tensor's principal value of largest size. A coupling is the size of eQVzz/h, for the isotope's tabulated quadrupole moment Q (Stone, IAEA, INDC(NDS)-0833, 2021). A site's number counts its element's sites in the structure's order.", "The gradient at Ni is less sure than the known error says. In our repeats of gradients over 0.3 × 10²¹ V/m² that passed our other checks, our DFT code's and VASP's sizes differed by over a quarter at 17 of 48 sites of Ni and 12 of 44 of Ir, against 4% of all others."], "caution": "Some of these results are doubtful; see the notes after them.", "values": {"sites": {"Sr": {"Vzz_1e21_V_per_m2": 1.6, "asymmetry": 0.81, "isotope": "87Sr", "quadrupole_coupling_size_MHz": 11.8, "highest_NQR_line_MHz": 1.86}, "Ni": {"Vzz_1e21_V_per_m2": -1.81, "asymmetry": 0.17, "isotope": "61Ni", "quadrupole_coupling_size_MHz": 7.11, "highest_NQR_line_MHz": 3.57}, "Ga1": {"Vzz_1e21_V_per_m2": 2.69, "asymmetry": 0.71, "Vzz_axis": "along a", "isotope": "69Ga", "quadrupole_coupling_size_MHz": 11.1, "highest_NQR_line_MHz": 6.0}, "Ga2": {"Vzz_1e21_V_per_m2": -2.52, "asymmetry": 0.58, "Vzz_axis": "at 55° to its shortest bond (to Ni)", "isotope": "69Ga", "quadrupole_coupling_size_MHz": 10.4, "highest_NQR_line_MHz": 5.49}}}, "structure": {"cell": {"a": 6.253, "b": 10.17, "c": 5.953}, "sites": [["Sr", "4c", 0, 0.241, 0.25], ["Ni", "4c", 0, 0.8988, 0.25], ["Ga", "4c", 0, 0.6621, 0.25], ["Ga", "8e", 0.2614, 0, 0]], "relaxed_in": "r²SCAN", "starting_structure": "a guess, made by putting other elements into another crystal's structure, and relaxing or resizing it with learned potentials"}, "ground_state": {"method": "r²SCAN", "program": "our DFT code", "energy_above_hull_meV_per_atom": 57, "magnetic_order": "none"}, "notes_on_the_results": {"notes": ["By Löwdin's projections, Ga1's p orbital along the axis of Vzz holds 0.71 electrons, and the two across it 0.75 each on average; Ga2's p orbital along the axis of Vzz holds 0.78 electrons, and the two across it 0.68 each on average. These counts move charge from anions to cations, so they compare only between sites with like neighbours, and to about 0.03 electron. In our tests an imbalance of under 0.2 electron followed the gradient poorly.", "At Sr and Ni, a coarser mesh of k-points may change the gradient by up to a quarter, or by 0.04 × 10²¹ V/m² where it is small.", "Where the asymmetry is near 1, Vzz's sign and axis say little."]}, "run_times": {"this_property": ["Our DFT code, r²SCAN single point with electric field gradients, 2 runs (10 atoms): 31 s (1,024 k-points) and 45 s (2,048 k-points) on 16 vCPUs (Intel Xeon).", "Our DFT code, r²SCAN single point (10 atoms, 504 k-points): 78 s on 4 vCPUs (Intel Xeon).", "Together these used 25 vCPU-minutes."]}}